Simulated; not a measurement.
{"material": "amorphous Ti₀.₇Al₀.₃O₁.₈₅ on SiGe₃", "family": "amorphous insulators on silicon, germanium and other cubic channels", "design": {"channel": "SiGe3", "host": "Ti", "guest": "Al", "share": 0.3, "nitrogen": 0}, "what": "one periodic stack of amorphous Ti₀.₇Al₀.₃O₁.₈₅ and SiGe₃(001), with two interfaces", "formula": "Al14Ti32Ge64O101Si24", "method": "A stack is periodic, with two abrupt interfaces on SiGe₃(001), and has no native oxide, interlayer, hydrogen or fixed charge. The insulator has just enough extra anions to take the electrons of the faces' cut bonds. The channel is an unstrained, ordered cell of eight atoms, and not a random alloy. The insulator was melted and quenched between the faces by the learned potential PET-MAD, with every mass set to 25 u, under restraints that keep the channel whole, its back bonds free of anions, the anions apart and the film unpolarised. Then r²SCAN relaxed it for up to about eight steps at one k-point, with the channel's inner planes held, and lined up the two sides by the potentials at their atoms. The insulator's edges are medians over 6 cells of the glass alone, which PET-MAD quenched and r²SCAN relaxed. They are from PBE0 with 1/ε∞ of exact exchange, in one snapshot of PET-MAD's zero-point and 300 K vibrations. The channel's edges are HSE06's at r²SCAN's lattice, with the valence edge raised as spin–orbit coupling raises r²SCAN's. The code is our DFT code, but for the channel's lattice and spin–orbit shift and the glass's ε∞, which are VASP's.", "check_against_measurements": {"summary": "This method failed its check, against internal photoemission from one group on 12 channels and photoemission from seven groups on silicon. Between channels, a change in the insulator's conduction edge over the channel's valence edge was 0.68 eV off (root mean square), where 0.5 was allowed and predicting no change gives 0.70. A change of insulator was 0.69 eV off for electrons, against 0.64, and 0.87 for holes, against 0.92. Without silica, both were about twice as far off as predicting no change. Against internal photoemission, the conduction edges of insulators other than silica lay 0.5 eV too low on silicon, on average, and 0.5 eV too high on germanium. Barriers for holes were 0.7 eV too high on average, and Al₂O₃'s and HfO₂'s on silicon 0.9 to 2.3 eV too high. Nine of the alloy channels weren't compared, SiGe among them. The channel's gap, which the barrier for electrons subtracts, is unchecked, as are the density, the permittivity and the bonds.", "properties": {}}, "caveats": ["The potential feels no long-range field, and it sets where the ions near the interface end up, and so the interface's dipole. Melting eight pairs again in r²SCAN moved their mean barriers by up to 0.7 eV, and the standard errors leave that out.", "A stack has a gap if r²SCAN gives it over 0.3 eV at its one k-point. The others are averaged in, and the mean is unsound if they are the majority.", "By our own rule, a cell is partly crystallised if its cations' strongest Bragg peak is over half a perfect crystal's. Glassy ones have 0.15 to 0.4 of it, and some lie between.", "The hybrid's gaps of these glasses can miss those of real films by about 2 eV either way. Silica's is 9.9 eV against a measured 8.9 (Afanas'ev and Stesmans, 2000)."], "this_stack": {"electron_barrier_ev": 0.691, "hole_barrier_ev": 3.782, "r2scan_gap_at_one_k_point_ev": 0.784}, "mean_of_all_stacks": {"electron_barrier_ev": 0.985, "hole_barrier_ev": 3.488, "percent_with_a_gap": 90.0}, "partly_crystallised": false, "strongest_bragg_peak_of_the_cations": 0.33, "mean_atom_of_the_channel_faces": {"bonds_to_insulator_anions": 2.062, "bonds_to_insulator_cations": 0.0, "bonds_along_the_face": 0.0, "share_with_under_four_bonds": 0.0}, "largest_force_left_ev_angstrom": 0.302, "quench_ps": 14.4, "structure_from_learned_potential": {"lattice_angstrom": [[11.229, 0.0, 0.0], [0.0, 11.229, 0.0], [0.0, 0.0, 31.463]], "sites_fractional": [["Ge", 0.9869, 0.9876, 0.4403], ["Ge", 0.2564, 0.2736, 0.446], ["Ge", 0.0188, 0.5358, 0.4446], ["Ge", 0.2343, 0.7344, 0.4373], ["Ge", 0.522, 0.0394, 0.4472], ["Ge", 0.7341, 0.2545, 0.4473], ["Ge", 0.4835, 0.478, 0.4445], ["Ge", 0.7694, 0.7888, 0.447], ["Ge", 0.3703, 0.1294, 0.4017], ["Ge", 0.3771, 0.62, 0.3986], ["Ge", 0.8691, 0.1321, 0.4019], ["Ge", 0.868, 0.6362, 0.4017], ["Si", 0.1207, 0.3852, 0.4015], ["Si", 0.1242, 0.8775, 0.3968], ["Si", 0.6256, 0.3797, 0.3988], ["Si", 0.6262, 0.8911, 0.4029], ["Si", 0.2508, 0.0018, 0.3573], ["Si", 0.2493, 0.4972, 0.3565], ["Si", 0.7491, 0.0043, 0.3573], ["Si", 0.7506, 0.5033, 0.3579], ["Ge", 0.001, 0.2537, 0.3585], ["Ge", 0.9992, 0.7512, 0.3557], ["Ge", 0.5, 0.2523, 0.3568], ["Ge", 0.5055, 0.7559, 0.3592], ["Ge", 0.1264, 0.1236, 0.3123], ["Ge", 0.3736, 0.3764, 0.3123], ["Ge", 0.1264, 0.6236, 0.3123], ["Ge", 0.3736, 0.8764, 0.3123], ["Ge", 0.6264, 0.1236, 0.3123], ["Ge", 0.8736, 0.3764, 0.3123], ["Ge", 0.6264, 0.6236, 0.3123], ["Ge", 0.8736, 0.8764, 0.3123], ["Ge", 0.0014, 0.9986, 0.2667], ["Ge", 0.2486, 0.2514, 0.2667], ["Ge", 0.0014, 0.4986, 0.2667], ["Ge", 0.2486, 0.7514, 0.2667], ["Ge", 0.5014, 0.9986, 0.2667], ["Ge", 0.7486, 0.2514, 0.2667], ["Ge", 0.5014, 0.4986, 0.2667], ["Ge", 0.7486, 0.7514, 0.2667], ["Ge", 0.3736, 0.1236, 0.2221], ["Ge", 0.3736, 0.6236, 0.2221], ["Ge", 0.8736, 0.1236, 0.2221], ["Ge", 0.8736, 0.6236, 0.2221], ["Si", 0.1264, 0.3764, 0.2221], ["Si", 0.1264, 0.8764, 0.2221], ["Si", 0.6264, 0.3764, 0.2221], ["Si", 0.6264, 0.8764, 0.2221], ["Si", 0.2486, 0.9986, 0.1784], ["Si", 0.2486, 0.4986, 0.1784], ["Si", 0.7486, 0.9986, 0.1784], ["Si", 0.7486, 0.4986, 0.1784], ["Ge", 0.0014, 0.2514, 0.1784], ["Ge", 0.0014, 0.7514, 0.1784], ["Ge", 0.5014, 0.2514, 0.1784], ["Ge", 0.5014, 0.7514, 0.1784], ["Ge", 0.1264, 0.1236, 0.1338], ["Ge", 0.3736, 0.3764, 0.1338], ["Ge", 0.1264, 0.6236, 0.1338], ["Ge", 0.3736, 0.8764, 0.1338], ["Ge", 0.6264, 0.1236, 0.1338], ["Ge", 0.8736, 0.3764, 0.1338], ["Ge", 0.6264, 0.6236, 0.1338], ["Ge", 0.8736, 0.8764, 0.1338], ["Ge", 0.0018, 0.9987, 0.09], ["Ge", 0.2451, 0.2548, 0.0879], ["Ge", 0.9989, 0.4966, 0.0843], ["Ge", 0.253, 0.7469, 0.0874], ["Ge", 0.5064, 0.9967, 0.0856], ["Ge", 0.752, 0.2509, 0.0871], ["Ge", 0.4976, 0.5027, 0.0881], ["Ge", 0.7482, 0.7512, 0.0875], ["Ge", 0.3743, 0.1271, 0.046], ["Ge", 0.3652, 0.6138, 0.0398], ["Ge", 0.8561, 0.0976, 0.0443], ["Ge", 0.865, 0.6234, 0.0411], ["Si", 0.1202, 0.3661, 0.0382], ["Si", 0.1285, 0.8757, 0.0475], ["Si", 0.6274, 0.3836, 0.0458], ["Si", 0.6348, 0.8734, 0.0388], ["Si", 0.2449, 0.0061, 0.0066], ["Si", 0.2598, 0.469, 0.9945], ["Si", 0.7563, 0.9361, 0.9803], ["Si", 0.7297, 0.5072, 0.997], ["Ge", 0.0157, 0.1925, 0.9996], ["Ge", 0.9843, 0.7732, 0.0035], ["Ge", 0.4823, 0.277, 0.0037], ["Ge", 0.5192, 0.7246, 0.9972], ["O", 0.7607, 0.421, 0.661], ["O", 0.8159, 0.496, 0.8127], ["O", 0.5649, 0.6588, 0.5702], ["Ti", 0.7134, 0.5266, 0.6174], ["O", 0.1248, 0.1454, 0.7672], ["Al", 0.278, 0.5661, 0.5877], ["O", 0.0868, 0.6009, 0.8749], ["Ti", 0.1441, 0.0708, 0.5287], ["O", 0.9526, 0.7938, 0.6991], ["O", 0.1834, 0.2997, 0.5894], ["Ti", 0.2829, 0.268, 0.8598], ["O", 0.3248, 0.7965, 0.4756], ["Ti", 0.0623, 0.3989, 0.6043], ["O", 0.0659, 0.0749, 0.4771], ["O", 0.8452, 0.5909, 0.9083], ["O", 0.7829, 0.5802, 0.5576], ["O", 0.8951, 0.9033, 0.9897], ["Al", 0.7016, 0.0995, 0.8548], ["O", 0.9608, 0.3888, 0.885], ["O", 0.3277, 0.1336, 0.8274], ["O", 0.4527, 0.7985, 0.7977], ["O", 0.2548, 0.7303, 0.9215], ["O", 0.9162, 0.7995, 0.8793], ["O", 0.6472, 0.9045, 0.7567], ["Ti", 0.9635, 0.8172, 0.8216], ["Ti", 0.3148, 0.8091, 0.731], ["Al", 0.2478, 0.5841, 0.9018], ["Al", 0.9775, 0.6741, 0.9073], ["Ti", 0.9029, 0.3848, 0.6947], ["Al", 0.9359, 0.5234, 0.7774], ["O", 0.0299, 0.7143, 0.9558], ["O", 0.4379, 0.3418, 0.8672], ["Ti", 0.5695, 0.8649, 0.6983], ["Ti", 0.6092, 0.3905, 0.6906], ["O", 0.8024, 0.4172, 0.9653], ["O", 0.0402, 0.0285, 0.6634], ["O", 0.6458, 0.4107, 0.5804], ["Ti", 0.9628, 0.0172, 0.6127], ["Al", 0.8231, 0.1372, 0.9256], ["O", 0.3042, 0.1109, 0.5581], ["O", 0.7689, 0.332, 0.4947], ["O", 0.6289, 0.6001, 0.9732], ["O", 0.1948, 0.3666, 0.7315], ["O", 0.7431, 0.0752, 0.9675], ["O", 0.0242, 0.4121, 0.6611], ["O", 0.0787, 0.0675, 0.856], ["Ti", 0.7959, 0.987, 0.7736], ["O", 0.9749, 0.9543, 0.7857], ["O", 0.3606, 0.4461, 0.5653], ["O", 0.6291, 0.2348, 0.6833], ["Ti", 0.5743, 0.3026, 0.8997], ["Ti", 0.1023, 0.3128, 0.7715], ["O", 0.7193, 0.8451, 0.5754], ["Al", 0.3491, 0.3645, 0.7379], ["Ti", 0.6113, 0.8052, 0.8029], ["Al", 0.444, 0.0358, 0.5489], ["O", 0.3417, 0.9332, 0.9781], ["O", 0.4672, 0.2671, 0.538], ["O", 0.9549, 0.4929, 0.4934], ["O", 0.4242, 0.5712, 0.8988], ["Al", 0.4472, 0.5897, 0.6763], ["O", 0.6402, 0.7254, 0.8692], ["Ti", 0.8208, 0.4371, 0.9059], ["Ti", 0.518, 0.4174, 0.5454], ["O", 0.7588, 0.1138, 0.8037], ["Al", 0.2924, 0.8216, 0.5281], ["O", 0.7955, 0.8502, 0.8156], ["O", 0.1332, 0.819, 0.8306], ["O", 0.8275, 0.634, 0.6373], ["O", 0.367, 0.9018, 0.8654], ["O", 0.3042, 0.6932, 0.5587], ["Ti", 0.7499, 0.855, 0.882], ["Ti", 0.3258, 0.8617, 0.9238], ["O", 0.5068, 0.0556, 0.7901], ["O", 0.2345, 0.7147, 0.7685], ["O", 0.6193, 0.9451, 0.8499], ["O", 0.7998, 0.0481, 0.6243], ["O", 0.4904, 0.7592, 0.9422], ["O", 0.37, 0.3787, 0.9866], ["Ti", 0.8429, 0.4424, 0.5297], ["O", 0.1461, 0.0972, 0.9833], ["Ti", 0.3015, 0.2775, 0.5498], ["Al", 0.3036, 0.8061, 0.8207], ["O", 0.2077, 0.5177, 0.9514], ["O", 0.4523, 0.0141, 0.4947], ["Ti", 0.3954, 0.4972, 0.8374], ["O", 0.8183, 0.0385, 0.7208], ["Ti", 0.7549, 0.1236, 0.6781], ["O", 0.8742, 0.5544, 0.7248], ["O", 0.1302, 0.6362, 0.4626], ["O", 0.4425, 0.7199, 0.7078], ["Ti", 0.4614, 0.0331, 0.8438], ["Ti", 0.1207, 0.0215, 0.8028], ["Al", 0.1406, 0.6491, 0.812], ["O", 0.0838, 0.4936, 0.8016], ["O", 0.1293, 0.5372, 0.5942], ["O", 0.1721, 0.9185, 0.5311], ["O", 0.2894, 0.6438, 0.8397], ["O", 0.183, 0.9512, 0.9193], ["O", 0.1367, 0.2951, 0.8312], ["O", 0.5283, 0.8332, 0.635], ["O", 0.2431, 0.4415, 0.8722], ["O", 0.6672, 0.6745, 0.7746], ["O", 0.3659, 0.3807, 0.4602], ["Ti", 0.6527, 0.9503, 0.6108], ["Ti", 0.3767, 0.0709, 0.758], ["O", 0.6924, 0.7605, 0.694], ["O", 0.2661, 0.9429, 0.7807], ["Ti", 0.0654, 0.8689, 0.6687], ["O", 0.0094, 0.8628, 0.6139], ["O", 0.8082, 0.0232, 0.8864], ["O", 0.3838, 0.2127, 0.7347], ["O", 0.2393, 0.1972, 0.9078], ["Al", 0.7011, 0.7133, 0.546], ["O", 0.0284, 0.0938, 0.568], ["O", 0.4189, 0.9493, 0.7195], ["O", 0.9264, 0.3773, 0.5725], ["O", 0.5545, 0.1466, 0.8708], ["O", 0.5671, 0.0518, 0.582], ["O", 0.6409, 0.4582, 0.901], ["O", 0.9814, 0.6793, 0.7931], ["O", 0.9543, 0.3648, 0.7534], ["O", 0.2155, 0.8265, 0.6871], ["O", 0.5859, 0.5459, 0.6544], ["O", 0.9716, 0.1683, 0.9414], ["Ti", 0.8346, 0.6863, 0.6908], ["O", 0.6529, 0.4195, 0.7435], ["O", 0.3665, 0.6242, 0.6303], ["O", 0.7214, 0.8539, 0.9385], ["O", 0.7026, 0.7318, 0.4917], ["O", 0.5466, 0.497, 0.4955], ["O", 0.4352, 0.4457, 0.7004], ["Ti", 0.4489, 0.746, 0.5939], ["Al", 0.0864, 0.438, 0.857], ["Ti", 0.569, 0.6236, 0.9095], ["O", 0.6321, 0.1439, 0.4637], ["O", 0.4088, 0.8823, 0.5607], ["O", 0.2122, 0.2451, 0.5008], ["O", 0.5386, 0.2553, 0.9511], ["O", 0.7447, 0.244, 0.8932], ["O", 0.8871, 0.8844, 0.4651], ["Ti", 0.6731, 0.5219, 0.7896], ["O", 0.8758, 0.2323, 0.6812], ["Ti", 0.1176, 0.0897, 0.9127], ["O", 0.6305, 0.9953, 0.6728], ["O", 0.5493, 0.5266, 0.8265], ["O", 0.3573, 0.4217, 0.79]]}, "structure_after_r2scan": {"lattice_angstrom": [[11.229, 0.0, 0.0], [0.0, 11.229, 0.0], [0.0, 0.0, 31.463]], "sites_fractional": [["Ge", 0.9924, 0.9794, 0.4401], ["Ge", 0.2598, 0.2779, 0.4445], ["Ge", 0.0226, 0.536, 0.4436], ["Ge", 0.232, 0.7357, 0.4355], ["Ge", 0.5255, 0.0355, 0.4474], ["Ge", 0.7336, 0.2518, 0.4462], ["Ge", 0.4896, 0.4746, 0.4451], ["Ge", 0.7724, 0.7878, 0.4494], ["Ge", 0.3679, 0.1236, 0.404], ["Ge", 0.3803, 0.6203, 0.4005], ["Ge", 0.8755, 0.1307, 0.4041], ["Ge", 0.8668, 0.6339, 0.4032], ["Si", 0.1246, 0.3872, 0.4009], ["Si", 0.1232, 0.8739, 0.3943], ["Si", 0.6286, 0.3793, 0.3984], ["Si", 0.6313, 0.8904, 0.404], ["Si", 0.2505, 0.001, 0.3564], ["Si", 0.2529, 0.5, 0.3561], ["Si", 0.7528, 0.0051, 0.3577], ["Si", 0.7512, 0.5032, 0.3571], ["Ge", 0.0023, 0.2543, 0.3583], ["Ge", 0.9955, 0.7478, 0.3549], ["Ge", 0.498, 0.2499, 0.3576], ["Ge", 0.5077, 0.7565, 0.3592], ["Ge", 0.1264, 0.1236, 0.3123], ["Ge", 0.3736, 0.3764, 0.3123], ["Ge", 0.1264, 0.6236, 0.3123], ["Ge", 0.3736, 0.8764, 0.3123], ["Ge", 0.6264, 0.1236, 0.3123], ["Ge", 0.8736, 0.3764, 0.3123], ["Ge", 0.6264, 0.6236, 0.3123], ["Ge", 0.8736, 0.8764, 0.3123], ["Ge", 0.0014, 0.9986, 0.2667], ["Ge", 0.2486, 0.2514, 0.2667], ["Ge", 0.0014, 0.4986, 0.2667], ["Ge", 0.2486, 0.7514, 0.2667], ["Ge", 0.5014, 0.9986, 0.2667], ["Ge", 0.7486, 0.2514, 0.2667], ["Ge", 0.5014, 0.4986, 0.2667], ["Ge", 0.7486, 0.7514, 0.2667], ["Ge", 0.3736, 0.1236, 0.2221], ["Ge", 0.3736, 0.6236, 0.2221], ["Ge", 0.8736, 0.1236, 0.2221], ["Ge", 0.8736, 0.6236, 0.2221], ["Si", 0.1264, 0.3764, 0.2221], ["Si", 0.1264, 0.8764, 0.2221], ["Si", 0.6264, 0.3764, 0.2221], ["Si", 0.6264, 0.8764, 0.2221], ["Si", 0.2486, 0.9986, 0.1784], ["Si", 0.2486, 0.4986, 0.1784], ["Si", 0.7486, 0.9986, 0.1784], ["Si", 0.7486, 0.4986, 0.1784], ["Ge", 0.0014, 0.2514, 0.1784], ["Ge", 0.0014, 0.7514, 0.1784], ["Ge", 0.5014, 0.2514, 0.1784], ["Ge", 0.5014, 0.7514, 0.1784], ["Ge", 0.1264, 0.1236, 0.1338], ["Ge", 0.3736, 0.3764, 0.1338], ["Ge", 0.1264, 0.6236, 0.1338], ["Ge", 0.3736, 0.8764, 0.1338], ["Ge", 0.6264, 0.1236, 0.1338], ["Ge", 0.8736, 0.3764, 0.1338], ["Ge", 0.6264, 0.6236, 0.1338], ["Ge", 0.8736, 0.8764, 0.1338], ["Ge", 0.0035, 0.9984, 0.0895], ["Ge", 0.2462, 0.2519, 0.0884], ["Ge", 0.0005, 0.4937, 0.0855], ["Ge", 0.2535, 0.7462, 0.0877], ["Ge", 0.5068, 0.9933, 0.0863], ["Ge", 0.7551, 0.2486, 0.0884], ["Ge", 0.497, 0.5009, 0.0885], ["Ge", 0.7508, 0.7466, 0.0879], ["Ge", 0.3738, 0.1219, 0.046], ["Ge", 0.3603, 0.6082, 0.04], ["Ge", 0.8454, 0.0876, 0.0457], ["Ge", 0.8671, 0.6168, 0.0412], ["Si", 0.1166, 0.3602, 0.039], ["Si", 0.1283, 0.8726, 0.0467], ["Si", 0.6263, 0.3757, 0.0477], ["Si", 0.633, 0.866, 0.0397], ["Si", 0.2407, 0.0063, 0.0057], ["Si", 0.2573, 0.4616, 0.9962], ["Si", 0.7527, 0.9267, 0.9824], ["Si", 0.7299, 0.4956, 0.9996], ["Ge", 0.0076, 0.1844, 0.0025], ["Ge", 0.9836, 0.7679, 0.0036], ["Ge", 0.4809, 0.2727, 0.0054], ["Ge", 0.5213, 0.7097, 0.0002], ["O", 0.7472, 0.419, 0.659], ["O", 0.8066, 0.4765, 0.8122], ["O", 0.5849, 0.6691, 0.5778], ["Ti", 0.693, 0.5235, 0.6143], ["O", 0.1176, 0.1336, 0.7672], ["Al", 0.2858, 0.5418, 0.5811], ["O", 0.0777, 0.5895, 0.8753], ["Ti", 0.1236, 0.0084, 0.5348], ["O", 0.9, 0.7915, 0.7044], ["O", 0.1667, 0.2687, 0.5901], ["Ti", 0.2743, 0.2561, 0.8585], ["O", 0.3139, 0.8106, 0.4738], ["Ti", 0.0575, 0.3842, 0.6023], ["O", 0.0831, 0.0406, 0.4807], ["O", 0.8377, 0.5806, 0.9106], ["O", 0.7807, 0.5697, 0.5596], ["O", 0.8935, 0.8956, 0.9887], ["Al", 0.6907, 0.0889, 0.8568], ["O", 0.9515, 0.3767, 0.8858], ["O", 0.3199, 0.1229, 0.8254], ["O", 0.446, 0.7854, 0.8015], ["O", 0.2493, 0.7202, 0.9222], ["O", 0.9052, 0.7854, 0.8792], ["O", 0.6364, 0.8917, 0.757], ["Ti", 0.9489, 0.8049, 0.8215], ["Ti", 0.2851, 0.8011, 0.7294], ["Al", 0.2425, 0.5729, 0.9028], ["Al", 0.9698, 0.6633, 0.9081], ["Ti", 0.8917, 0.3824, 0.6921], ["Al", 0.9255, 0.5099, 0.777], ["O", 0.0256, 0.7048, 0.9559], ["O", 0.4265, 0.3311, 0.8689], ["Ti", 0.545, 0.8562, 0.7002], ["Ti", 0.5964, 0.3833, 0.6883], ["O", 0.8, 0.4059, 0.9669], ["O", 0.9717, 0.9953, 0.655], ["O", 0.6214, 0.3982, 0.5799], ["Ti", 0.9008, 0.9494, 0.603], ["Al", 0.8138, 0.1248, 0.9265], ["O", 0.2747, 0.0777, 0.5502], ["O", 0.7676, 0.3287, 0.4948], ["O", 0.6286, 0.5857, 0.9763], ["O", 0.1854, 0.3545, 0.7312], ["O", 0.7314, 0.0627, 0.967], ["O", 0.0122, 0.4138, 0.6583], ["O", 0.0676, 0.0597, 0.8559], ["Ti", 0.7835, 0.9781, 0.7732], ["O", 0.9622, 0.9444, 0.7859], ["O", 0.3586, 0.4112, 0.562], ["O", 0.6184, 0.2269, 0.6797], ["Ti", 0.5656, 0.2924, 0.9005], ["Ti", 0.0919, 0.3015, 0.771], ["O", 0.7487, 0.8513, 0.5833], ["Al", 0.3391, 0.3532, 0.7392], ["Ti", 0.6043, 0.7935, 0.8044], ["Al", 0.4336, 0.0365, 0.5455], ["O", 0.3325, 0.9409, 0.9729], ["O", 0.4466, 0.2151, 0.5392], ["O", 0.9567, 0.4925, 0.4928], ["O", 0.4177, 0.5591, 0.8983], ["Al", 0.4273, 0.578, 0.6751], ["O", 0.634, 0.7121, 0.8706], ["Ti", 0.8128, 0.4272, 0.9078], ["Ti", 0.5114, 0.371, 0.5405], ["O", 0.7449, 0.0997, 0.8052], ["Al", 0.2931, 0.7966, 0.5271], ["O", 0.7834, 0.8427, 0.8166], ["O", 0.1183, 0.8069, 0.8315], ["O", 0.792, 0.6376, 0.6393], ["O", 0.3451, 0.8967, 0.8651], ["O", 0.3291, 0.6604, 0.55], ["Ti", 0.7411, 0.8432, 0.8844], ["Ti", 0.2908, 0.8648, 0.9219], ["O", 0.4946, 0.0377, 0.7894], ["O", 0.2213, 0.7045, 0.7704], ["O", 0.6059, 0.9325, 0.8524], ["O", 0.7682, 0.0513, 0.6219], ["O", 0.4918, 0.7383, 0.945], ["O", 0.3698, 0.374, 0.9878], ["Ti", 0.8457, 0.4384, 0.5276], ["O", 0.1407, 0.0981, 0.9837], ["Ti", 0.2782, 0.2516, 0.5479], ["Al", 0.2922, 0.7931, 0.8201], ["O", 0.2049, 0.5074, 0.9525], ["O", 0.4775, 0.9878, 0.4962], ["Ti", 0.3866, 0.4852, 0.8385], ["O", 0.8032, 0.0433, 0.7225], ["Ti", 0.7467, 0.121, 0.6763], ["O", 0.8592, 0.5435, 0.7253], ["O", 0.1306, 0.6379, 0.4628], ["O", 0.4059, 0.7084, 0.7055], ["Ti", 0.4534, 0.0184, 0.8438], ["Ti", 0.1074, 0.0096, 0.803], ["Al", 0.1271, 0.6375, 0.8142], ["O", 0.0723, 0.482, 0.802], ["O", 0.1366, 0.5129, 0.5876], ["O", 0.1549, 0.8582, 0.5402], ["O", 0.2787, 0.6321, 0.8406], ["O", 0.1438, 0.9361, 0.9216], ["O", 0.126, 0.2838, 0.8309], ["O", 0.5109, 0.8278, 0.6366], ["O", 0.232, 0.429, 0.8732], ["O", 0.6666, 0.6626, 0.7774], ["O", 0.3817, 0.3671, 0.4605], ["Ti", 0.6321, 0.9457, 0.6147], ["Ti", 0.361, 0.0626, 0.7602], ["O", 0.6442, 0.7283, 0.6986], ["O", 0.252, 0.9299, 0.7816], ["Ti", 0.0179, 0.8493, 0.6696], ["O", 0.9773, 0.8056, 0.6172], ["O", 0.7978, 0.0102, 0.8874], ["O", 0.3778, 0.2025, 0.7362], ["O", 0.232, 0.1797, 0.906], ["Al", 0.7196, 0.7182, 0.5516], ["O", 0.9852, 0.0295, 0.5654], ["O", 0.3984, 0.9355, 0.7205], ["O", 0.9241, 0.3645, 0.5702], ["O", 0.5418, 0.1367, 0.8699], ["O", 0.541, 0.0384, 0.5862], ["O", 0.635, 0.4449, 0.902], ["O", 0.9677, 0.6663, 0.7937], ["O", 0.9466, 0.3556, 0.7512], ["O", 0.1721, 0.8253, 0.6909], ["O", 0.5641, 0.5298, 0.6528], ["O", 0.9619, 0.1584, 0.942], ["Ti", 0.7943, 0.6733, 0.6946], ["O", 0.6433, 0.4114, 0.741], ["O", 0.3568, 0.6102, 0.6262], ["O", 0.7175, 0.8403, 0.9407], ["O", 0.7153, 0.7401, 0.4978], ["O", 0.5472, 0.4777, 0.4984], ["O", 0.4206, 0.4371, 0.7017], ["Ti", 0.4455, 0.736, 0.593], ["Al", 0.0763, 0.4255, 0.8574], ["Ti", 0.561, 0.6165, 0.9122], ["O", 0.6223, 0.1531, 0.4641], ["O", 0.3997, 0.8681, 0.5609], ["O", 0.2031, 0.2647, 0.4983], ["O", 0.534, 0.246, 0.9521], ["O", 0.7333, 0.2282, 0.8933], ["O", 0.8922, 0.8814, 0.4665], ["Ti", 0.6656, 0.5075, 0.7888], ["O", 0.8656, 0.23, 0.6794], ["Ti", 0.1, 0.085, 0.9129], ["O", 0.6222, 0.9797, 0.6755], ["O", 0.5395, 0.5079, 0.8244], ["O", 0.3412, 0.4022, 0.7926]]}, "definitions": "The barrier for holes is the channel's valence edge less the insulator's, and that for electrons is the insulator's conduction edge less the channel's. By our own rule, the glass's valence edge passes over one filled level for every 20 anions, which in oxides usually puts it 0.2 to 0.7 eV under the highest, and with nitrogen can put it further. Its conduction edge passes over up to as many empty levels that are spread over fewer than ten atoms.", "run_times": ["r²SCAN and HSE06 on the channel's crystal in our DFT code (8 atoms): 227 s on 16 vCPUs (AMD EPYC).", "melt, quench and vibrations of the glass with PET-MAD, 6 runs (114 atoms): 1,011 to 3,259 s each on 4 vCPUs (AMD EPYC, Intel Xeon).", "r²SCAN relaxation of the glass in our DFT code, 6 runs (114 atoms): 155 to 1,145 s each on 16 vCPUs (AMD EPYC, Intel Xeon).", "levels of the glass in our DFT code, once with HSE06 and twice with dielectric-dependent PBE0, 6 runs (114 atoms): 428 to 789 s each on 16 vCPUs (AMD EPYC, Intel Xeon).", "melt and quench of the insulator on the channel with PET-MAD, 10 runs (235 atoms): 754 to 1,261 s each on 16 vCPUs (Intel Xeon).", "r²SCAN relaxation of the stack in our DFT code, 10 runs (235 atoms): 223 to 607 s each on 16 vCPUs (Intel Xeon)."]}